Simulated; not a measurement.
{"formula": "Sr8SnBi5", "space_group": "I-4", "property": "orbital make-up of the electronic states", "method": {"name": "r²SCAN+rVV10, with Löwdin's projections of the states", "program": "our DFT code", "known_error": "In our tests on 61 crystals, our DFT code and VASP agreed within 0.05 eV on a centre and 1 point on a share nine times in ten, but another choice of orbitals often changes a share by 10 to 60% of itself, and typically moves a centre by 0.1 eV, or by 0.3 for an early metal's d and 0.7 for a metal's p."}, "notes": ["Our DFT code projects the states on free atoms' orbitals, made orthogonal by Löwdin's method, and our own script averages over energy, so counts and shares are approximate.", "A shell's centre is the mean energy of the middle 80% of its filled states, over all its element's atoms, and its marks are the means around their 10% and 90% points. Its count includes its share of the bonds, so a formally empty shell has one too.", "Energies are from the Fermi level, and states are counted down to −17 eV. A shell may have gaps between its marks, so its centre is a mean and needn't be a level. Weight in a distant band can pull a mark far out, and the centre too.", "Densities of states are of both spins, and are converged to about 5%, except beside narrow peaks and in dips. Those at the Fermi level are averaged over about 0.1 eV, so beside a steep edge they take in its tail.", "The rest of the states lies in shells that aren't named, such as most elements' outer s, or in no orbital, as between the atoms. Most metals' empty p shells aren't projected on, so their neighbours' counts and shares take in part of that weight.", "The empty d shell of Sr is projected on for the shares, and not for the counts.", "The d shell of Sr is wide enough to take in part of the neighbours' states, so its weight at the Fermi level can be too high.", "These states are calculated without spin–orbit coupling, which would split Bi 6p and Sn 5p.", "The remaining notes are on the crystal's structure and ground state.", "r²SCAN+rVV10 can give a metal moments that are too large, or that the real one lacks, and can choose the wrong order."], "caution": "The crystal's structure or ground state is in some doubt; see the notes after the results.", "values": {"filled_shells": {"Sn 5s": {"electrons_per_atom": 1.8, "centre_eV": -6.81, "lower_mark_eV": -7.5, "upper_mark_eV": -5.4}, "Sn 5p": {"electrons_per_atom": 3.5, "centre_eV": -1.29, "lower_mark_eV": -2.4, "upper_mark_eV": -0.4}, "Bi 6s": {"electrons_per_atom": 1.8, "centre_eV": -9.82, "lower_mark_eV": -10.0, "upper_mark_eV": -9.5}, "Bi 6p": {"electrons_per_atom": 4.8, "centre_eV": -1.2, "lower_mark_eV": -2.3, "upper_mark_eV": -0.4}}, "states_at_the_fermi_level_per_eV_per_atom": 0.12, "mean_states_per_eV_per_atom_in_ranges_from_the_fermi_level": {"−1.5 to 0 eV": 1.0, "−0.3 to 0 eV": 0.46, "0 to 0.3 eV": 0.42, "0 to 1.5 eV": 0.14}, "shares_at_the_fermi_level_percent": {"Bi 6p": 42, "Sr 4d": 29, "Sn 5p": 26, "the rest": 3}, "states_at_the_fermi_level_per_eV_per_atom_of_its_element": {"Sr 4d": 0.062, "Sn 5s": 0.002, "Sn 5p": 0.44, "Bi 6s": 0.001, "Bi 6p": 0.14}}, "structure": {"cell": {"a": 10.144, "c": 10.069}, "sites": [["Sr", "8g", 0.074, 0.3308, 0.9499], ["Sr", "8g", 0.0739, 0.1823, 0.31], ["Sn", "2a", 0, 0, 0], ["Bi", "2c", 0, 0.5, 0.25], ["Bi", "8g", 0.1313, 0.2511, 0.631]], "relaxed_in": "r²SCAN+rVV10", "starting_structure": "a calculated one from the Alexandria database"}, "ground_state": {"method": "r²SCAN+rVV10", "program": "our DFT code", "energy_above_hull_meV_per_atom": 58, "magnetic_order": "antiferromagnetic"}, "notes_on_the_results": {"notes": ["Within 1.5 eV of the Fermi level the density of states, per eV and atom and averaged over about 0.1 eV, is highest (1.45) at −0.60 eV. It stays above half of that from −1.48 to −0.28 eV. Within 1.5 eV of the Fermi level it is lowest (0.000) at +1.25 eV.", "The remaining notes are on the crystal's structure and ground state.", "The ground state's bands, in r²SCAN+rVV10, touch or overlap only slightly, and that functional can close a real gap.", "Spin–orbit coupling takes the ground state's density of states at the Fermi level from 0.12 to 0.51 per eV per atom. So large a change may come from a sharp peak, and is then unreliable.", "Spin–orbit coupling takes the ground state's largest spin moment from 0.73 to 0.49 μB."]}, "run_times": {"this_property": ["Our DFT code, r²SCAN+rVV10 single point with density of states, 2 runs (28 atoms, 3×3×3 k-mesh, 7×7×7 k-mesh for the density of states, spin-polarised): 6.2 to 6.3 min each on 16 vCPUs (AMD EPYC).", "Of these, the runs added for the analysis of the shells (methods run: r²SCAN+rVV10) used 1.7 vCPU-hours.", "Of these, the runs added for the analysis of the Fermi level (methods run: r²SCAN+rVV10) used 99 vCPU-minutes.", "A calculation may also rest on runs that weren't added for it."]}}